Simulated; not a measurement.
{"material": "amorphous SiO₂/largely crystalline HfO₂ with an oxide layer of Po, at 10.9×10¹⁴ cations/cm²", "family": "thinner and thicker dipole layers between amorphous silica and largely crystalline hafnia", "design": {"dopant": "Po", "codopant": null, "share": 50, "cations": 12}, "added_cations_1e14_per_cm2": {"Po": 10.88}, "method": "Learned potentials made this structure. NEP89 quenched the two films, and PET-MAD relaxed them, and then, with every mass set to 25 u, melted the middle of the stack at 5000 K, held it at 3200 K for 4.5 ps, cooled it to 1400 K in 9 ps and then to 100 K, and relaxed it. r²SCAN at 500 eV (PAW, Γ point, dipole correction) then relaxed it for up to 12 steps, towards 0.12 eV/Å. Atoms tagged 0 stayed where the potentials put them, and those tagged 2 moved as one body. The undoped stacks' and crystalline oxides' values were calculated beforehand in the DFT code, with the same PAW files. A threshold shift is the vacuum step of a blank, which is the same stack with a layer of HfO₂, less this stack's. The blank's layer has as many cations as this one. What HSE06 adds to the blank is taken from a blank with eight. No cell was tested for whether bonds still join the silica to the hafnia.", "check_against_measurements": "At this dose the method failed its check. With La, Al and Y, mean shifts from the blank were 0.37 V off, where predicting no shift gives 0.29, though the three came out in the measured order. From the stack with no layer, which wasn't the check's zero, they were 0.20 V off. The measured values were interpolated or scaled from other doses, and the other elements and quantities are unchecked at this one. No measured shift was compared for Po.", "limits": "There is no silicon channel, gate metal or fixed charge, and the layer was put at the interface by hand. The potentials have no explicit long-range electrostatics. PET-MAD's energies favour large dipoles more than r²SCAN's do, so it probably exaggerates differences between layers. The slab's free faces can set its gap. The melt's height is fixed by an assumed volume for each oxide, which the added thickness mostly repeats.", "note": "This is one small glass. Its step scatters from glass to glass by 0.6 to 1.2 V, depending on the layer, so only the mean of many is a prediction. A state's shares are as the DFT code divides it among the atoms, and another division would give other shares.", "zero_of_the_shifts": "The blank only adds HfO₂ to HfO₂, which should shift nothing, yet its vacuum step lies 0.41 ± 0.05 V from that of the stack with no layer, for an unknown cause. So the zero of these shifts is unsure by about that much, and those from the blank were mostly more negative than the measured ones.", "threshold_shift_of_all_cells_V": {"mean": -0.994, "standard_error": 0.062, "cells": 125, "mean_from_the_stack_with_no_layer": -0.578}, "r2SCAN": {"vacuum_step_hafnia_less_silica_eV": -1.265, "slab_gap_eV": 3.238, "highest_filled_state_shares": {"O": 0.82, "Si": 0.0, "Hf": 0.01, "Po": 0.17}, "lowest_empty_state_shares": {"O": 0.49, "Si": 0.01, "Hf": 0.02, "Po": 0.48}, "threshold_shift_V": 0.208, "largest_force_left_eV_per_angstrom": 0.29, "dopants": {"Po": {"effective_coordination_number": 4.16, "oxygen_bond_angstrom": 2.13, "share_of_its_oxygens_on_Si": 0.32, "share_of_its_oxygens_on_Hf": 0.42}}, "Si_O_Si_bridges": 40, "oxygens_on_one_Si": 16, "O_O_bonds": 0}, "structure_from_the_learned_potentials": {"cell_angstrom": [10.5, 10.5, 31.0], "elements": "O Si O O Si O O O Si O O O Si Si O O Si O O Si Si Si O O O O O O O Si Si O O Si O Si Si O Si O O O O O O O Si O O Si O Si O Si O Si O O O Si O O O Si O O Si Si O O O O O O Hf O O Hf O Hf O Hf O O Hf O O O O O O Hf O O Hf Hf O O Hf O Hf O O O O O O Hf Hf Hf O Hf O Hf Hf O Hf O O O O Hf O O O Hf Hf O O Hf O O O Hf O O Hf O O O Hf O O O Po O O O O O Po O Po O O O Po O O O Po O O O O O Po Po Po Po Po Po O Po O O O O O O", "tags": "111010011110011110000000011011011100110100001000111110100110100100001011222122221211212122112121111122112111112221121122112212211222121112221221111111111111111111111111111111111111", "positions_angstrom": [[1.784, 7.861, 19.878], [10.472, 9.733, 11.693], [3.219, 5.759, 9.17], [5.727, 4.44, 7.347], [7.635, 5.281, 16.149], [9.86, 3.636, 5.947], [4.069, 10.345, 7.686], [5.96, 6.129, 9.172], [1.918, 1.097, 10.882], [6.898, 3.814, 9.694], [0.505, 8.391, 12.478], [3.89, 1.062, 5.343], [5.192, 7.603, 6.131], [5.827, 1.142, 11.101], [1.615, 7.304, 10.391], [7.112, 5.3, 14.602], [1.608, 6.072, 9.33], [2.062, 2.992, 5.696], [9.553, 6.292, 6.105], [6.739, 4.906, 8.504], [4.602, 10.347, 6.14], [10.162, 10.208, 6.573], [0.714, 2.523, 7.883], [4.682, 3.587, 5.259], [3.867, 2.398, 7.602], [7.582, 7.782, 10.49], [1.39, 10.082, 10.959], [0.279, 1.008, 5.776], [8.836, 2.164, 8.992], [8.489, 8.63, 9.46], [3.622, 2.554, 5.982], [4.541, 7.997, 10.016], [9.412, 9.506, 10.481], [1.662, 9.143, 18.805], [6.201, 0.14, 6.308], [4.479, 6.776, 8.975], [1.911, 7.715, 11.946], [0.573, 1.814, 10.303], [4.22, 1.172, 8.628], [3.085, 1.164, 9.791], [7.399, 4.626, 5.371], [4.439, 8.884, 5.433], [8.222, 4.952, 7.818], [5.248, 6.187, 5.337], [5.556, 1.357, 9.484], [1.017, 6.368, 7.813], [5.783, 4.693, 5.754], [9.318, 7.638, 8.441], [0.697, 4.894, 9.979], [10.33, 4.62, 11.354], [5.695, 7.771, 12.511], [4.765, 8.62, 11.493], [8.469, 7.725, 13.666], [8.778, 4.847, 6.272], [6.753, 6.04, 17.34], [7.301, 9.563, 6.811], [8.658, 9.953, 6.032], [5.157, 2.069, 12.234], [3.258, 8.604, 12.086], [10.303, 7.266, 7.197], [7.408, 1.6, 11.151], [10.142, 0.188, 8.127], [4.367, 7.405, 7.502], [8.036, 2.791, 10.23], [7.586, 9.566, 8.413], [0.325, 8.695, 6.543], [10.347, 1.604, 8.894], [0.586, 2.57, 6.268], [9.042, 3.635, 11.154], [6.732, 8.081, 6.408], [10.022, 0.357, 12.762], [9.161, 5.85, 16.169], [8.798, 9.43, 23.726], [5.298, 6.707, 23.926], [1.799, 8.181, 25.312], [7.02, 5.283, 22.045], [3.54, 1.785, 25.735], [0.045, 0.345, 24.205], [5.291, 4.178, 23.729], [0.045, 5.594, 24.212], [3.834, 5.942, 15.237], [5.3, 8.18, 25.316], [3.643, 5.329, 22.01], [7.39, 3.688, 16.566], [7.046, 0.343, 24.213], [5.462, 0.023, 19.926], [7.044, 1.783, 25.74], [7.05, 8.114, 21.436], [0.048, 9.476, 25.679], [1.796, 6.706, 23.924], [1.58, 2.54, 20.018], [8.741, 4.019, 21.577], [1.795, 1.457, 23.92], [0.075, 8.04, 21.86], [8.792, 2.93, 25.316], [1.874, 9.225, 21.707], [3.463, 9.263, 14.7], [7.601, 1.073, 18.107], [5.222, 9.283, 21.543], [3.604, 2.888, 21.432], [1.792, 2.929, 25.313], [7.051, 9.476, 25.689], [8.494, 9.49, 16.32], [4.984, 8.115, 16.627], [3.548, 7.037, 25.735], [2.231, 1.266, 15.186], [9.006, 5.347, 20.049], [5.428, 4.042, 21.528], [7.085, 1.348, 20.323], [1.75, 3.91, 21.606], [0.044, 1.782, 25.736], [3.546, 5.594, 24.21], [8.797, 6.707, 23.925], [10.473, 1.368, 20.39], [5.167, 9.46, 18.005], [8.795, 1.46, 23.923], [3.508, 6.532, 20.271], [0.028, 5.356, 22.124], [3.55, 9.479, 25.687], [0.049, 7.034, 25.74], [10.486, 2.858, 21.866], [8.813, 9.138, 21.666], [5.303, 9.428, 23.73], [5.296, 1.456, 23.926], [7.058, 2.772, 21.812], [8.799, 8.18, 25.313], [7.045, 5.592, 24.214], [4.757, 0.569, 16.869], [5.575, 2.677, 19.824], [3.545, 0.343, 24.21], [7.036, 4.225, 25.69], [1.802, 9.428, 23.726], [7.002, 0.072, 22.062], [5.292, 2.931, 25.315], [1.521, 10.316, 19.962], [0.08, 0.102, 22.078], [9.058, 9.694, 18.176], [8.786, 4.18, 23.732], [7.05, 7.033, 25.741], [1.792, 4.178, 23.73], [0.06, 6.534, 20.473], [0.038, 4.225, 25.686], [3.541, 4.228, 25.687], [5.561, 4.827, 12.525], [7.392, 6.617, 12.228], [8.774, 10.478, 20.201], [5.419, 10.102, 11.395], [1.731, 5.366, 20.205], [3.525, 0.001, 22.057], [3.38, 3.361, 18.225], [6.403, 3.318, 13.571], [5.026, 7.966, 19.751], [7.133, 7.038, 19.518], [7.114, 8.808, 18.443], [2.313, 1.674, 12.35], [5.098, 5.219, 19.764], [10.166, 6.562, 14.348], [3.408, 6.279, 18.108], [1.922, 3.906, 14.745], [3.066, 9.308, 18.069], [3.586, 1.887, 19.574], [8.798, 2.583, 19.994], [0.384, 8.868, 17.93], [6.612, 0.839, 14.488], [9.123, 7.963, 19.741], [10.235, 0.916, 18.321], [4.181, 0.703, 14.91], [3.362, 4.829, 13.57], [8.38, 10.402, 14.53], [4.71, 4.842, 17.587], [8.932, 2.431, 17.364], [0.962, 2.277, 13.843], [3.526, 8.001, 21.752], [3.042, 7.778, 16.014], [0.738, 7.865, 15.316], [9.271, 1.584, 15.471], [0.82, 3.928, 12.416], [4.71, 3.282, 14.689], [9.67, 5.984, 11.921], [2.038, 6.48, 12.998]]}, "structure_after_r2SCAN": {"cell_angstrom": [10.5, 10.5, 31.0], "elements": "O Si O O Si O O O Si O O O Si Si O O Si O O Si Si Si O O O O O O O Si Si O O Si O Si Si O Si O O O O O O O Si O O Si O Si O Si O Si O O O Si O O O Si O O Si Si O O O O O O Hf O O Hf O Hf O Hf O O Hf O O O O O O Hf O O Hf Hf O O Hf O Hf O O O O O O Hf Hf Hf O Hf O Hf Hf O Hf O O O O Hf O O O Hf Hf O O Hf O O O Hf O O Hf O O O Hf O O O Po O O O O O Po O Po O O O Po O O O Po O O O O O Po Po Po Po Po Po O Po O O O O O O", "tags": "111010011110011110000000011011011100110100001000111110100110100100001011222122221211212122112121111122112111112221121122112212211222121112221221111111111111111111111111111111111111", "positions_angstrom": [[1.464, 7.782, 19.311], [10.472, 9.71, 11.647], [3.235, 5.733, 9.168], [5.727, 4.44, 7.347], [7.478, 5.271, 15.789], [9.86, 3.636, 5.947], [4.069, 10.345, 7.686], [5.951, 6.11, 9.194], [1.914, 1.135, 10.877], [6.917, 3.829, 9.717], [0.518, 8.358, 12.392], [3.89, 1.062, 5.343], [5.192, 7.603, 6.131], [5.79, 1.153, 11.02], [1.621, 7.269, 10.355], [7.058, 5.389, 14.218], [1.621, 6.042, 9.296], [2.062, 2.992, 5.696], [9.553, 6.292, 6.105], [6.739, 4.906, 8.504], [4.602, 10.347, 6.14], [10.162, 10.208, 6.573], [0.714, 2.523, 7.883], [4.682, 3.587, 5.259], [3.867, 2.398, 7.602], [7.503, 7.83, 10.44], [1.37, 10.126, 10.918], [0.279, 1.008, 5.776], [8.823, 2.136, 9.005], [8.469, 8.624, 9.438], [3.622, 2.554, 5.982], [4.558, 8.008, 9.989], [9.399, 9.491, 10.459], [1.315, 9.042, 18.232], [6.201, 0.14, 6.308], [4.479, 6.776, 8.975], [1.942, 7.736, 11.876], [0.578, 1.856, 10.295], [4.22, 1.172, 8.628], [3.128, 1.181, 9.834], [7.399, 4.626, 5.371], [4.439, 8.884, 5.433], [8.222, 4.952, 7.818], [5.248, 6.187, 5.337], [5.604, 1.338, 9.406], [1.017, 6.368, 7.813], [5.783, 4.693, 5.754], [9.318, 7.638, 8.441], [0.707, 4.86, 9.927], [10.278, 4.678, 11.276], [5.627, 7.799, 12.511], [4.754, 8.653, 11.454], [8.358, 7.74, 13.445], [8.778, 4.847, 6.272], [6.588, 6.01, 16.944], [7.301, 9.563, 6.811], [8.658, 9.953, 6.032], [5.003, 2.116, 12.036], [3.22, 8.719, 11.944], [10.303, 7.266, 7.197], [7.366, 1.626, 11.188], [10.142, 0.188, 8.127], [4.367, 7.405, 7.502], [8.039, 2.785, 10.238], [7.586, 9.566, 8.413], [0.325, 8.695, 6.543], [10.347, 1.604, 8.894], [0.586, 2.57, 6.268], [9.067, 3.574, 11.18], [6.732, 8.081, 6.408], [9.99, 0.288, 12.734], [9.043, 5.716, 15.898], [8.474, 9.341, 23.142], [4.974, 6.618, 23.342], [1.475, 8.092, 24.728], [6.72, 5.216, 21.451], [3.216, 1.696, 25.151], [-0.279, 0.256, 23.621], [4.968, 4.089, 23.145], [-0.279, 5.505, 23.628], [3.713, 5.68, 14.971], [4.977, 8.091, 24.732], [3.277, 5.226, 21.448], [7.125, 3.672, 16.05], [6.722, 0.254, 23.629], [5.11, -0.01, 19.411], [6.72, 1.694, 25.156], [6.706, 8.029, 20.924], [-0.276, 9.387, 25.095], [1.472, 6.618, 23.34], [1.265, 2.472, 19.401], [8.421, 3.95, 21.003], [1.471, 1.368, 23.336], [-0.241, 7.949, 21.294], [8.468, 2.841, 24.732], [1.566, 9.144, 21.131], [3.311, 9.341, 14.377], [7.259, 1.026, 17.573], [4.89, 9.194, 21.0], [3.293, 2.811, 20.788], [1.469, 2.84, 24.729], [6.728, 9.388, 25.105], [8.203, 9.459, 15.76], [4.8, 8.038, 16.145], [3.224, 6.948, 25.151], [1.772, 1.06, 15.102], [8.636, 5.305, 19.457], [5.088, 3.974, 20.95], [6.746, 1.287, 19.771], [1.45, 3.821, 21.009], [-0.279, 1.693, 25.152], [3.222, 5.505, 23.626], [8.473, 6.618, 23.341], [10.187, 1.296, 19.826], [4.89, 9.326, 17.582], [8.471, 1.371, 23.339], [3.199, 6.438, 19.706], [-0.31, 5.267, 21.519], [3.226, 9.39, 25.103], [-0.274, 6.945, 25.156], [10.169, 2.767, 21.287], [8.473, 9.047, 21.096], [4.98, 9.338, 23.146], [4.972, 1.367, 23.342], [6.742, 2.702, 21.236], [8.475, 8.092, 24.729], [6.722, 5.503, 23.63], [4.35, 0.586, 16.663], [5.272, 2.64, 19.206], [3.222, 0.254, 23.626], [6.712, 4.136, 25.106], [1.478, 9.339, 23.142], [6.685, 0.002, 21.486], [4.968, 2.842, 24.731], [1.263, 10.25, 19.349], [-0.217, 0.011, 21.481], [8.678, 9.606, 17.658], [8.463, 4.09, 23.148], [6.726, 6.944, 25.157], [1.469, 4.089, 23.146], [-0.256, 6.47, 19.899], [-0.286, 4.136, 25.102], [3.217, 4.139, 25.103], [5.253, 4.808, 12.405], [7.248, 6.597, 12.104], [8.458, 10.425, 19.65], [5.458, 10.114, 11.371], [1.411, 5.284, 19.617], [3.193, -0.087, 21.479], [3.054, 3.357, 17.564], [6.16, 3.318, 13.405], [4.652, 7.941, 19.201], [6.824, 6.862, 19.04], [6.802, 8.727, 17.958], [2.222, 1.752, 12.35], [4.842, 5.231, 19.317], [9.98, 6.538, 14.144], [3.133, 6.211, 17.546], [1.814, 3.73, 14.701], [2.685, 9.106, 17.402], [3.3, 1.854, 18.89], [8.488, 2.531, 19.408], [-0.02, 8.789, 17.454], [6.216, 0.886, 14.328], [8.773, 7.875, 19.224], [9.887, 0.859, 17.746], [3.822, 0.77, 14.714], [3.087, 4.608, 13.296], [7.969, 10.418, 14.062], [4.387, 4.765, 16.884], [8.619, 2.363, 16.933], [0.706, 2.212, 13.794], [3.191, 7.894, 21.209], [2.866, 7.714, 15.538], [0.534, 7.804, 15.142], [8.915, 1.577, 15.002], [0.73, 4.138, 12.452], [4.528, 3.244, 14.586], [9.518, 6.036, 11.692], [2.209, 6.564, 12.98]]}, "run_times": ["melt and quench of 2 cells with the learned potential PET-MAD, 64 runs (180 atoms): 2,282 to 5,614 s each on 4 vCPUs (AMD EPYC, Intel Xeon).", "r²SCAN relaxation, 125 runs (180 atoms): 620 to 2,383 s each on 16 vCPUs (AMD EPYC, Intel Xeon).", "HSE06 single point, 4 runs (180 atoms): 995 to 1,113 s each on 16 vCPUs (AMD EPYC)."]}